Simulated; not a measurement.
{"formula": "LuBiO4", "space_group": "C2/c", "property": "surface energy and band edges", "of": {"face": "(1 1 0)", "terminations": ["O, with O at 0.35 Å beneath it as cut", "Bi, with O at 0.56 Å beneath it as cut"]}, "method": {"name": "r²SCAN on a slab", "program": "dft"}, "notes": ["The cut breaks 15.7 Bi–O (2.03 to 2.36 Å) and 6.3 Lu–O (2.23 to 2.30 Å) bonds per nm², for the two new faces together.", "The slab's two sides differ, so its energy and stress are their means, and any pair of numbers is in the order of the terminations.", "The slab is bare and stoichiometric. A learned potential (PET-OMat) chose its cut.", "The values leave out spin–orbit coupling."], "caution": "Some of these results are doubtful; see the notes after them.", "structure": {"cell": {"a": 7.169, "b": 10.979, "c": 5.201, "beta": 131.8}, "sites": [["Lu", "4e", 0, 0.134, 0.25], ["Bi", "4e", 0, 0.6065, 0.25], ["O", "8f", 0.1824, 0.2807, 0.672], ["O", "8f", 0.248, 0.0279, 0.761]], "relaxed_in": "r²SCAN", "starting_structure": "a calculated one from the Open Quantum Materials Database", "slab": {"atoms": 60, "thickness_A": 24.0, "surface_cell": {"a": 5.2, "b": 6.56, "gamma": 68.6}}}, "values": {"mean_surface_energy_J_per_m2": null, "ionisation_energy_eV": null, "electron_affinity_eV": null}, "ground_state": {"method": "r²SCAN", "program": "dft", "energy_above_hull_meV_per_atom": 0, "magnetic_order": "none"}, "notes_on_the_results": {"notes": ["As cut, the slab has an electric field inside, from a polar cut or from charge that passes between its sides, and it wasn't relaxed. Another termination of this face needn't have one. Such a field tilts a slab's levels, and makes its energy depend on its thickness. So its figures are unreliable, and none is given as a value.", "The remaining notes are on the crystal's structure and ground state.", "At its size, the gap in r²SCAN is typically 20 to 40% too narrow, by our tests, and can be under half the real one."], "on_the_method": {"known_error": "None applies, since it gives no value."}}, "run_times": {"this_property": ["The learned potential PET-OMat, first guess at the structure, which DFT may not use (12 atoms): 13 s on 4 vCPUs (AMD EPYC).", "The learned potential PET-OMat, screening and relaxations of candidate slabs, 3 runs (at most 128 atoms): from 45 s (1 face) to 7.6 min (13 faces) on 16 vCPUs (AMD EPYC), summing to 10 min.", "r²SCAN relaxation in a fixed cell, 7 runs (cell with vacuum): from 24 s (24 atoms, 25 k-points, 7 steps) to 1.7 min (72 atoms, 16 k-points, 8 steps) on 16 vCPUs (AMD EPYC), summing to 7.1 min.", "r²SCAN single point, 11 runs: from 16 s (24 atoms, 36 k-points, cell with vacuum) to 4.2 min (60 atoms, 99 k-points, cell with vacuum) on 16 vCPUs (AMD EPYC), summing to 13 min.", "r²SCAN single point, 4 runs: from 16 s (24 atoms, 12 k-points, cell with vacuum) to 31 s (12 atoms, 252 k-points) on 4 vCPUs (AMD EPYC), summing to 97 s.", "r²SCAN single point with band energies, 3 runs (cell with vacuum): from 52 s (36 atoms, 36 k-points, bands at 38 k-points) to 2.2 min (60 atoms, 99 k-points, bands at 29 k-points) on 16 vCPUs (AMD EPYC), summing to 4.8 min.", "r²SCAN single point with band energies, 2 runs (12 atoms, bands at 1 k-point): 9 s (112 k-points) and 12 s (128 k-points) on 4 vCPUs (AMD EPYC).", "HSE06 single point with band energies (12 atoms, 112 k-points, bands at 1 k-point): 32 s on 16 vCPUs (AMD EPYC).", "HSE06 single point, 3 runs (cell with vacuum): from 3.8 min (24 atoms, 12 k-points) to 51 min (36 atoms, 16 k-points) on 16 vCPUs (AMD EPYC), summing to 82 min.", "Together these used 31 vCPU-hours.", "These runs were for 4 cuts of its faces together."]}}